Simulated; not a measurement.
{"formula": "CdZnS2", "space_group": "P-4m2", "property": "lattice thermal conductivity", "of": {"temperature_K": 600}, "method": {"name": "the phonons' Boltzmann equation with three-phonon, four-phonon and isotope scattering, and wave-like tunnelling between branches, on forces from r²SCAN", "program": "The DFT code, phono3py 4.13 and FourPhonon 1.3, with our own scripts for the force constants", "known_error": "In our test of r²SCAN near 300 K on 44 crystals that are bonded in three dimensions, it lay typically 13% above single crystals' measured values and 50% above polycrystals', and one in ten was off by a factor of 2."}, "notes": ["Cd and Zn are ordered here on sites with like surroundings, over which a real sample may mix them at random. The conductivity is the ordered model's. Scattering by disorder is left out, so the disordered alloy's may be several times lower, above all where it mixes unlike masses.", "The conductivity is a mean over directions, for the perfect lattice as it is at 0 K, whether or not that survives to this temperature.", "The force constants were fitted to the forces in 128 randomly displaced supercells, with Born charges found by perturbation theory with r²SCAN.", "The strongest bonds set the cubic forces' share, which says little of a loosely held atom.", "The carriers' medians are weighted by the heat that each mode carries, and that of the free path needn't be the product of the other two. These medians follow whichever modes still carry the heat, so more scattering can raise them.", "Branches are counted from the lowest at each wavevector.", "The phonons' mesh has 3,757 wavevectors, and a listed mode's share of the heat is that of all its equivalent wavevectors together. The modes nearest Γ also stand for the longer waves that the mesh misses, so their shares, and those of the lowest frequencies, depend on the mesh. The four-phonon rates are sampled at random, so the lifetime and share of a mode that is scattered mostly that way can be far off.", "Tunnelling between branches is in the conductivity, and is left out of the shares of the heat and of the medians.", "Wavevectors q are in the reciprocal axes of the conventional cell.", "The remaining notes are on the crystal's structure and ground state.", "The gap in r²SCAN is typically 20 to 30% too narrow, by our tests."], "values": {"conductivity_W_per_m_K": 5.7, "conductivity_by_axis_W_per_m_K": {"a": 5.8, "b": 5.8, "c": 5.4}, "isotopically_pure_conductivity_W_per_m_K": 5.8, "conductivity_in_100_nm_grains_W_per_m_K": 3.3, "conductivity_by_axis_within_one_100_nm_grain_W_per_m_K": {"a": 3.6, "b": 3.6, "c": 2.8}, "frequency_below_which_heat_is_carried_in_100_nm_grains_cm-1": {"50%": 53, "90%": 115}, "percent_of_heat_by_the_lowest_three_branches_in_100_nm_grains": 75, "lattice_thermal_diffusivity_mm2_per_s": 3.1, "isochoric_heat_capacity_MJ_per_m3_K": 1.82, "heat_carriers": {"median_free_path_nm": 66, "median_speed_km_per_s": 2.2, "median_lifetime_ps": 29, "percent_of_heat_capacity_that_carries_half_the_heat": 1.0}, "frequency_below_which_heat_is_carried_cm-1": {"50%": 41, "90%": 86}, "percent_of_heat_by_frequency_cm-1": {"0 to 20": 13, "20 to 40": 35, "40 to 60": 26, "60 to 80": 14, "80 to 100": 5, "100 to 120": 2, "120 to 140": 2, "over 140": 3}, "percent_of_heat_by_branch": {"1": 28, "2": 33, "3": 24, "4": 6, "5": 7, "6": 1, "7 to 12": 1}, "modes_that_carry_the_most_heat": [{"branch": 3, "at": "q = (1/17, 0, 0)", "equivalent_wavevectors": 4, "frequency_cm-1": 24, "speed_km_per_s": 4.7, "lifetime_ps": 94, "percent_of_heat": 3.6}, {"branch": 3, "at": "q = (1/17, 0, 1/13)", "equivalent_wavevectors": 8, "frequency_cm-1": 35, "speed_km_per_s": 5.0, "lifetime_ps": 42, "percent_of_heat": 3.0}, {"branch": 2, "at": "q = (0, 0, 1/13)", "equivalent_wavevectors": 2, "frequency_cm-1": 12, "speed_km_per_s": 2.6, "lifetime_ps": 400, "percent_of_heat": 2.0}, {"branch": 1, "at": "q = (0, 0, 1/13)", "equivalent_wavevectors": 2, "frequency_cm-1": 12, "speed_km_per_s": 2.6, "lifetime_ps": 400, "percent_of_heat": 2.0}, {"branch": 3, "at": "q = (0, 0, 1/13)", "equivalent_wavevectors": 2, "frequency_cm-1": 21, "speed_km_per_s": 4.6, "lifetime_ps": 120, "percent_of_heat": 2.0}, {"branch": 3, "at": "q = (1/17, 1/17, 1/13)", "equivalent_wavevectors": 8, "frequency_cm-1": 38, "speed_km_per_s": 4.4, "lifetime_ps": 39, "percent_of_heat": 2.0}, {"branch": 2, "at": "q = (1/17, 0, 1/13)", "equivalent_wavevectors": 8, "frequency_cm-1": 14, "speed_km_per_s": 2.2, "lifetime_ps": 120, "percent_of_heat": 1.8}, {"branch": 3, "at": "q = (1/17, 1/17, 0)", "equivalent_wavevectors": 4, "frequency_cm-1": 30, "speed_km_per_s": 4.2, "lifetime_ps": 66, "percent_of_heat": 1.7}], "heat_capacity_weighted_anharmonic_linewidth_percent_of_frequency": 2.8, "cubic_forces_at_classical_thermal_displacements_percent_of_harmonic": 30, "four_phonon_percent_of_heat_carrying_phonons_scattering": 36, "tunnelling_percent_of_conductivity": 2}, "structure": {"cell": {"a": 3.955, "c": 5.705}, "sites": [["Cd", "1a", 0, 0, 0], ["Zn", "1c", 0.5, 0.5, 0.5], ["S", "2g", 0, 0.5, 0.276]], "relaxed_in": "r²SCAN", "starting_structure": "a calculated one from the Materials Project"}, "ground_state": {"method": "r²SCAN", "program": "dft", "energy_above_hull_meV_per_atom": 20, "magnetic_order": "none"}, "notes_on_the_results": {"notes": ["The conductivity would be 69% higher without four-phonon scattering, and 1% lower in the relaxation-time approximation.", "Our own correction for the longest sound waves, which phono3py's mesh samples poorly, gives 10% of the conductivity.", "The grains' walls are taken to scatter every phonon. The conductivity in grains includes 0.11 W/(m K) of tunnelling, which was calculated again with the walls' scattering added to the modes' widths. The values by axis within one grain include tunnelling.", "By the fitted force constants, the lowest optical mode at Γ is 70 cm⁻¹, moving the atoms mostly perpendicular to c, with 46% of its kinetic energy on Zn, 39% on Cd and 15% on S; and the lowest mode of the waves that double the cell, at R, is 46 cm⁻¹, moving the atoms mostly perpendicular to c, with 85% of its kinetic energy on Cd and 15% on S. A mode can be low because its atoms are heavy, so these shares needn't show which atom is held most loosely.", "A separate calculation of its harmonic spectrum, by frozen waves, found no imaginary mode at its own wavevectors.", "The remaining notes are on the crystal's structure and ground state.", "Another structure of this formula, one built by analogy in space group I-42d, lies 12 meV per atom below the crystal."]}, "run_times": {"this_property": ["Drawing of randomly displaced supercells: 1 s on 4 vCPUs (AMD EPYC).", "r²SCAN single point, 124 runs: from 8 s (16 atoms, 2×2×2 k-mesh) to 33 s (28 atoms, 15 k-points) on 4 vCPUs (AMD EPYC), summing to 36 min.", "r²SCAN single point, 8 runs: from 8 s (28 atoms, 20 k-points) to 18 s (32 atoms, 3×3×3 k-mesh) on 16 vCPUs (AMD EPYC), summing to 1.8 min.", "r²SCAN DFPT permittivity and Born charges with their ground state (4 atoms, 150 k-points, 486-point k-mesh for the density and further k-points of its own for the field's response): 35 s on 4 vCPUs (Intel Xeon 6975P-C).", "phono3py and FourPhonon, phonon Boltzmann transport with three-phonon scattering and randomly sampled four-phonon processes, after a fit of force constants to given forces (4 atoms, 3,757 three-phonon q-points): 2.2 min on 16 vCPUs (AMD EPYC).", "Together these used 3.5 vCPU-hours."]}}